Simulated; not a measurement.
{"formula": "LaPt2Ge2", "space_group": "P4/nmm", "property": "electron–phonon coupling and superconductivity", "method": {"name": "An attempt at harmonic phonons and their coupling to the electrons by linear response in PBEsol, with spin–orbit coupling", "program": "dft", "known_error": "In our tests on 11 heavy superconductors it gave 0.4 to 3.4 times the measured transition temperatures, and typically 0.8 times."}, "notes": ["The second relaxation has no spin–orbit coupling.", "It's in PBEsol since we don't run r²SCAN's linear response with spin–orbit coupling.", "The remaining notes are on the crystal's structure and ground state.", "A real form can lie above another if it is made at high pressure or temperature. DFT can also misrank two forms, as r²SCAN puts rutile above anatase, and hcp Co above bcc."], "caution": "The crystal's structure or ground state is in some doubt; see the notes after the results.", "structure": {"origin_choice": 2, "cell": {"a": 4.424, "c": 9.946}, "sites": [["La", "2c", 0.25, 0.25, 0.2547], ["Pt", "2a", 0.75, 0.25, 0], ["Pt", "2c", 0.25, 0.25, 0.6208], ["Ge", "2b", 0.75, 0.25, 0.5], ["Ge", "2c", 0.25, 0.25, 0.8719]], "relaxed_in": "r²SCAN", "starting_structure": "a calculated one from the Materials Project"}, "values": {"electron_phonon_coupling_lambda": null, "superconducting_temperature_K": null}, "ground_state": {"method": "r²SCAN", "program": "dft", "energy_above_hull_meV_per_atom": 12, "magnetic_order": "none"}, "notes_on_the_results": {"notes": ["No value is given. In PBEsol it has an imaginary harmonic phonon, of 4.6i meV at q = (0.25, 0.25, 0.5) in the reciprocal axes of the cell that is given. The crystal may distort, or be held by its atoms' own motion, or the functional may be wrong. A mode this small can also come from too few k-points. In that phonon, Pt has 71% of the atoms' mean square displacement and Ge 29%. That displacement is 100% in the plane of a and b. Of the mean square motion between Pt and its nearest neighbours (Ge), 13% is along the bonds and the rest across them. For the linear response, the crystal was first relaxed again in PBEsol, where its volume is 2.1% smaller.", "The remaining notes are on the crystal's structure and ground state.", "The crystal lies 12 meV per atom above another structure of this formula, one from the Materials Project in space group P2_1/c."]}, "run_times": {"this_property": ["PBEsol single point, 2 runs (10 atoms): 5 s (75 k-points) and 15 s (486 k-points) on 4 vCPUs.", "PBEsol relaxation (10 atoms, 196 k-points, 5 steps): 14 s on 4 vCPUs (AMD EPYC).", "PBEsol+SOC DFPT electron–phonon coupling with its ground state, Boltzmann resistivity and Eliashberg equations, stopped early after an imaginary phonon (10 atoms, 216 k-points, 8-point q-mesh): 12 min on 60 vCPUs (Intel Xeon).", "Together these used 12 vCPU-hours."]}}